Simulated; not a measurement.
{"formula": "Na2PuO3", "space_group": "C2/c", "property": "refractive index and optical absorption", "method": {"name": "r²SCAN by independent particles, moved to HSE06's gap, without excitons, local fields, phonons or spin–orbit coupling", "program": "dft", "known_error": "We have no test on magnets, and in our tests on 54 other crystals with direct gaps over 1.2 eV, it missed the refractive index measured below the gap by 3% on average."}, "notes": ["Spin–orbit coupling, which is left out, splits a partly filled f shell, and may change the gap and this spectrum markedly.", "The onsets share the error of HSE06's gap. We have no test on such magnets, and in our tests on four magnetic dioxides of actinides HSE06 missed the measured gap by 0.3 eV on average.", "Coordinates of k are in the reciprocal axes of the conventional cell.", "The remaining notes are on the crystal's structure and ground state.", "A partly filled 5f shell has several states in r²SCAN, and a calculation can end in one that is up to 0.1 eV per atom above the lowest, with another gap and another ranking of the magnetic orders.", "r²SCAN puts the filled 5f levels of plutonium too high and the empty ones too low, so the real gap may be much wider than r²SCAN's, as it was by 1.5 to 2 eV in our tests of three dioxides.", "r²SCAN can choose the wrong magnetic order, or give one to a crystal that really has none."], "caution": "Some of these results are doubtful; see the notes after them.", "values": {"refractive_index_at_long_wavelengths": 1.93, "electronic_permittivity": 3.72, "refractive_index_at_589_nm": 2.02, "refractive_index_at_589_nm_by_polarisation": {"nearly perpendicular to the ab plane": 1.79, "at 27° from a": 2.07, "at 27° from b": 2.17}, "birefringence_at_long_wavelengths": 0.268, "birefringence_at_589_nm": 0.372, "abbe_number": 10, "onset_of_direct_absorption_at_1_per_μm_eV": 3.03, "onset_above_band_gap_eV": 0.22, "onset_of_direct_absorption_at_10_per_μm_eV": 3.05, "direct_absorption_at_589_nm_per_μm": 0, "efficiency_of_an_ideal_solar_cell_0.5_μm_thick_by_direct_absorption_percent": 3.9}, "structure": {"cell": {"a": 5.93, "b": 10.339, "c": 11.127, "beta": 100.48}, "sites": [["Na", "4c", 0.25, 0.25, 0], ["Na", "4e", 0, 0.5849, 0.25], ["Na", "8f", 0.2362, 0.4216, 0.4997], ["Pu", "4e", 0, 0.2506, 0.25], ["Pu", "4e", 0, 0.9182, 0.25], ["O", "8f", 0.0996, 0.0841, 0.1417], ["O", "8f", 0.1427, 0.4029, 0.1388], ["O", "8f", 0.1451, 0.2332, 0.6416]], "relaxed_in": "r²SCAN", "starting_structure": "a guess, made by putting other elements into another crystal's structure, and relaxing or resizing it with learned potentials"}, "ground_state": {"method": "r²SCAN", "program": "dft", "energy_above_hull_meV_per_atom": 0, "magnetic_order": "ferromagnetic", "kind_of_order_is_decided_in_this_method": false}, "notes_on_the_results": {"notes": ["Every transition is moved up by 2.11 eV, which makes the least direct gap 3.03 eV, as in HSE06. The band gap in HSE06 is 2.80 eV, and without phonons nothing is absorbed between the two.", "The transition across r²SCAN's least direct gap, at a point near k = (0.06, 0.81, −0.04), is weak: its Kane energy 2|p|²/m is 0.05 eV, as a mean over polarisations. Several states lie at each end, and the Kane energy is summed over those at one end. No transition at that point up to 3.0 eV higher has a mean Kane energy of 1 eV. But absorption is strong just above that gap, so the transition across the least direct gap doesn't describe the edge.", "Some polarisation reaches 1 per μm at 3.03 eV, and at 3.24 eV all of them do, a spread of 0.22 eV. The first polarisation lies at 22° from b and the last perpendicular to the ab plane, 90° apart.", "Up to 10 eV, the mean ε₂, smoothed by 0.1 eV, has peaks of 2.8 at 3.2 eV, 2.3 at 4.1 eV and 3.9 at 7.7 eV.", "Sunlight (AM1.5G) offers 3.1 mA/cm² above the band gap of 2.80 eV, of which a film 500 nm thick on a mirror, with no reflection at its front, absorbs 1.7 by direct transitions. With only the radiative loss of a perfect absorber with that gap, a film's efficiency would be 3.9%. That is as uncertain as the absorption near the edge.", "The shift exceeds the gap that it corrects, so the strength of the absorption near the edge is uncertain. Where that absorption is strong, the index is uncertain too, even at long wavelengths. In a magnet one shift for all transitions is crude, and those within an ion's own shell, which colour many such crystals, are missing. Its magnetic order, with its orbitals, has less symmetry than the given structure, and so adds to any difference between polarisations. Domains, or warmth, would average that part out. With Pu, spin–orbit coupling could lower the edge by anything from almost nothing to about 1.2 eV, and no value from this spectrum is corrected for that. If p, d or f levels of Pu form a band edge, spin–orbit coupling mixes them, which can brighten a weak or forbidden transition, though not one that parity forbids, and can shrink the spread between polarisations. r²SCAN misplaces the f levels of Pu, so the transitions from or to them are unreliable.", "The remaining notes are on the crystal's structure and ground state.", "The ground state's moments on plutonium are the spins alone, without the orbital moments that spin–orbit coupling brings. The real moments on plutonium, and their order, may be quite different, or they may vanish.", "The magnetic order is undecided, since the lowest states are too close to rank with confidence.", "A distortion to a lower symmetry strains the crystal by up to 0.4%, which is averaged out in the structure that is given."]}, "run_times": {"this_property": ["HSE06 single point with band energies, 2 runs (24 atoms, 24 k-points, bands at 8 k-points, spin-polarised): 7.4 to 15 min each on 16 vCPUs.", "PBEsol+U single point, 2 runs (24 atoms, 12 k-points, spin-polarised): 34 to 57 s each on 4 vCPUs (Intel Xeon).", "PBEsol+U search for the lowest filling of the orbitals (24 atoms, 12 k-points, spin-polarised, light settings): 2.4 min on 4 vCPUs (Intel Xeon).", "r²SCAN single point with independent-particle optics, with its SCF unconverged, 2 runs (24 atoms, 147 k-points, spin-polarised): 2.9 min (120 empty bands) and 2.9 min (1 k-point for the optics, 79 empty bands) on 16 vCPUs (AMD EPYC).", "r²SCAN single point with independent-particle optics, 2 runs (24 atoms, 147 k-points, spin-polarised): 11 min (1 k-point for the optics, 79 empty bands) and 29 min (120 empty bands, k·p interpolation between the k-points) on 32 vCPUs (Intel Xeon).", "Together these used 29 vCPU-hours."]}}